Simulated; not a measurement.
{"step": "Si2Cl6* → 2 SiCl3*", "covered_by": "C6H6*, 3 in the cell, or 1.8 a nm²", "abbreviations": {"C6H6": "benzene, C6H6"}, "face": "tetragonal MoSi₂(112)", "about": "Part of a network of reactions for the thermal atomic layer deposition of MoSi2 on itself. The slab was cut from the crystal at rev-vdW-DF2's lattice (a = 3.215, c = 7.867 Å), and is 8.3 Å thick, with its lowest 57% of atoms held and Si outermost. In rev-vdW-DF2 it had the lowest surface energy of 19 endings of 9 low-index faces that aren't polar, each in its smallest cell, at chemical potentials midway between those of the film's equilibria with its two neighbouring solids. In rev-vdW-DF2's tests of this slab with Cl, CO and an adatom, a finer k-mesh than the energies' moved an energy of adsorption by up to 0.02 eV (1.8%), a wider cell (where the site was the same) by 0.03 eV (2.3%), and more held layers by 0.09 eV (7.4%), where the percentages are of those energies' mean size. Its outer atoms shift off their symmetric places, in patterns that lie within 0.02 eV a cell of one another. The film is taken to be this form of the crystal, though it may grow in another, or be amorphous.", "method": "Plane-wave PAW DFT in our DFT code. rev-vdW-DF2 made the structures and vibrations, from starts that learned potentials proposed, and r²SCAN+rVV10, optB88-vdW and RPBE are single points on those structures. optB88-vdW is close kin to rev-vdW-DF2, so their agreement shows little. RPBE has no dispersion, so it binds large fragments too weakly, to the slab and to each other. A star marks what is adsorbed. Energies are electronic, with no zero-point energy unless they say so. PET-MAD ran with D3 dispersion. The slab is Mo32Si80, with its lowest 64 atoms held, in a cell of 1.65 nm² by 27.5 Å, with a dipole correction. Its k-mesh is 2×2 shifted for structures and 2×2 shifted for energies, which are extrapolated from a Gaussian smearing of 0.2 eV. Each energy had a search for lower electronic states. rev-vdW-DF2's also tested for a magnet, and the other methods have spin only where it found one. In a bond or a structure the slab's atoms are marked (s) and the layer's (l), and z is from the slab's highest atom under the layer alone. Atoms count as bonded within 1.22 times the sum of their covalent radii plus 0.1 Å, and hollows of different stacking aren't told apart. Wavenumbers are with the slab held still, so by the reduced mass the stretch of a bond to one of its atoms is too low, by up to about half where that atom is much the lighter. The layer is held still too, so the stretch of a heavy atom's bond to one of its light atoms can be several times too low. The layer's copies are spectators, and whatever the equation names is added to them. Every structure has that same count, which stay whole on the slab but are arranged anew, and its energy is taken against the layer alone, as its own search arranged it, which needn't be the lowest way. What is added can squeeze the spectators into the rest of a small cell, which can cost more than on a wide face at this coverage. Only a metal atom that is added, bare or in a complex, may bond to spectators, and not if one of its ligands is their like. Any other bond to one counts as another species, and so as another step. Whether such a layer would form, or last at a process's temperature, isn't tested here. Each reactant and product is at its lowest found, in a cell of its own with the whole layer. But Si2Cl6* was sought by landing the free molecule, so a lower form may lie behind a barrier. A path may pass through such a form, and the values still count from the given one.", "the_layer_alone_in_rev-vdW-DF2": {"copies_by_their_bonds": {"C to 1 Si (×2)": 3}}, "search": "The learned potential PET-MAD began 36 scans and 80 guesses with the bonds half made, tried tops in 64 further arrangements of the spectators, and refined the lowest. DFT tried 2 of its lowest paths, and a lower one may exist. Moves between sites, of the spectators too, are taken to be faster than the step.", "known_errors": ["Against 15 barriers of small molecules on Ru, Rh, Ir and NiAl, derived from measurements (three are those of functionals that match molecular beams, one of them RPBE), the mean absolute error was 0.41 eV (46% of the mean size) in rev-vdW-DF2, 0.50 (55%) in r²SCAN+rVV10, 0.35 (39%) in optB88-vdW and 0.16 (18%) in RPBE. On average rev-vdW-DF2 put the 7 from the gas 0.56 eV (77%) too low, the 5 splittings on the surface 0.29 eV (31%) too low and the 3 recombinations 0.28 eV (22%) too high. In rev-vdW-DF2, 29 differences between them of over 0.2 eV (0.87 on average) were 58% off, and 86% had the right sign. So rev-vdW-DF2 missed our pass mark (0.2 eV and 25%, with differences under 50% off and 85% right in sign). RPBE met it. Trends between faces are barely tested. No measured case had a halogen, a precursor or a large ligand, or was on Mo or a silicide.", "That check is of clean faces. Among spectators only two values were checked, water's binding among O on Ru and CO's barrier to burning among O on Rh (with 0.44 of a layer, against the measured 0.5), and the mean absolute error was 0.18 eV (20% of the mean size) in rev-vdW-DF2, 0.33 (37%) in r²SCAN+rVV10, 0.18 (21%) in optB88-vdW and 0.27 (30%) in RPBE. These are too few for a pass.", "A lower arrangement may exist. A fragment that is no step's reactant has seldom had such a start.", "Of 161 random states and tops on covered faces, a search twice as long from another seed found one lower by over 0.1 eV for 29 (18%), by 1.12 eV at most, and only a higher one for 25. It found one for 1 of the 2 that had none.", "In 14 random cases with no spin in the narrower cells, VASP's r²SCAN+rVV10 gave the saddles' heights over their two ends within 0.008 eV of this program's on average (1.0% of their mean size), and 0.04 eV at worst."], "outcome": "On the lowest proposed path DFT couldn't converge this step's saddle, so the barrier is only an estimate, which may be too high or too low. The top is no stationary point: DFT relaxed it with its reacting coordinates held where PET-MAD's path was highest, and with springs on any other bond within the adsorbate that was about to part. ", "in_rev-vdW-DF2": {"apart": {"Si2Cl6*": "it lies clear of the slab"}, "at_the_top": {"bonds_to_the_slab_Å": {"Si2–Si(s)": [2.5]}, "own_bonds_Å": {"Cl1–Si2": 2.14, "Si2–Cl3": 2.23, "Si2–Cl4": 2.14, "Si2–Si5": 2.82, "Si5–Cl6": 2.22, "Si5–Cl7": 2.08, "Si5–Cl8": 2.12}, "bader_charge_e": -0.88, "bader_charges_e": {"Cl1": -0.73, "Si2": 1.7, "Cl3": -0.7, "Cl4": -0.71, "Si5": 1.72, "Cl6": -0.68, "Cl7": -0.71, "Cl8": -0.75}, "work_function_eV": {"the_layer_alone": 4.27, "with_it": 5.19}, "to_the_nearest_spectators_Å": ["Cl6–H(l) 2.40", "Cl3–H(l) 2.50", "Cl8–H(l) 2.78"]}}, "notes": ["Some of the clean face's values are from a cell of another width.", "The clean face's top is no saddle.", "Past the top further bonds part, to give SiCl3* + SiCl2* + Cl*, so the path doesn't end at the equation's products.", "In RPBE the reactant lies above the free molecule at this structure, so barriers and rates from that state mean little there."], "run_times": ["a search for a fragment's layers with the learned potential PET-MAD (172 atoms): 1,796 s on 16 vCPUs (AMD EPYC).", "anneals by molecular dynamics, and relaxations with a learned potential, and not DFT (148 atoms): 67 s on one shared H100.", "relaxations with a learned potential, and not DFT (148 atoms): 3 s on one shared H100.", "rev-vdW-DF2 relaxation of a slab in our DFT code, 4 runs (148 atoms): 180 to 809 s each on 16 vCPUs (AMD EPYC).", "rev-vdW-DF2 single point on a slab in our DFT code, with a search for lower electronic states, 4 runs (148 to 156 atoms): 74 to 458 s each on 16 vCPUs (AMD EPYC, Intel Xeon).", "a search for a fragment's poses with the learned potential PET-MAD (120 atoms): 994 s on 16 vCPUs (Intel Xeon).", "a search for a step's saddles with the learned potential PET-MAD, 2 runs (120 to 156 atoms): 5,643 to 6,114 s each on 16 vCPUs (AMD EPYC, Intel Xeon).", "a search for a fragment's poses among spectators with the learned potential PET-MAD (156 atoms): 917 s on 16 vCPUs (AMD EPYC).", "rev-vdW-DF2 search for a saddle and its ends in our DFT code, with the learned potential PET-MAD choosing the steps (156 atoms): 12,257 s on 16 vCPUs (Intel Xeon).", "r²SCAN+rVV10 single point on a slab in our DFT code, with a search for lower electronic states, 2 runs (148 to 156 atoms): 122 to 239 s each on 16 vCPUs (AMD EPYC, Intel Xeon).", "optB88-vdW single point on a slab in our DFT code, with a search for lower electronic states, 2 runs (148 to 156 atoms): 43 to 88 s each on 16 vCPUs (AMD EPYC, Intel Xeon).", "RPBE single point on a slab in our DFT code, with a search for lower electronic states, 2 runs (148 to 156 atoms): 35 to 60 s each on 16 vCPUs (AMD EPYC, Intel Xeon).", "rev-vdW-DF2 force constants of an adsorbate by finite differences in our DFT code, 2 runs (156 atoms): 646 to 951 s each on 16 vCPUs (Intel Xeon)."]}